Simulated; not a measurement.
{"formula": "KMn2InBr6", "space_group": "C2/c", "property": "Bader charges", "method": {"name": "r²SCAN+U+rVV10 (U = 1.7 eV on Mn), with Bader's analysis of the density", "program": "our DFT code", "known_error": "In our tests on over 100 crystals, our DFT code's and VASP's mean charges of an element differed by 0.01 e in the median, and by about 0.3 e at most, in perchlorates, where our DFT code's match a calculation with all the electrons."}, "notes": ["A Bader charge is not an oxidation state: in a salt it's usually smaller, and in an alloy it also counts how the atoms share the space.", "Our own script averages the atoms' charges, and gives any maximum of the density on a bond between two like atoms of a non-metal or metalloid to those atoms.", "The remaining notes are on the crystal's structure and ground state.", "In our tests on five chlorides and bromides, the gap in r²SCAN with a U was up to 1.5 eV too narrow.", "r²SCAN+U+rVV10 can choose the wrong magnetic order, or give one to a crystal that really has none."], "caution": "The crystal's structure or ground state is in some doubt; see the notes after the results.", "values": {"mean_charges_e": {"K": 0.85, "Mn": 1.32, "In": 0.74, "Br": -0.71}, "mean_basin_volumes_Å3": {"K": 21.4, "Mn": 15.4, "In": 29.7, "Br": 40.8}}, "structure": {"cell": {"a": 15.003, "b": 11.749, "c": 7.695, "beta": 104.47}, "sites": [["K", "4e", 0, 0.176, 0.25], ["Mn", "8f", 0.2005, 0.1106, 0.741], ["In", "4e", 0, 0.5476, 0.25], ["Br", "8f", 0.1353, 0.3612, 0.1115], ["Br", "8f", 0.1346, 0.2931, 0.6054], ["Br", "8f", 0.1285, 0.0356, -0.0074]], "relaxed_in": "r²SCAN+U+rVV10 (U = 1.7 eV on Mn)", "starting_structure": "a calculated one from the Alexandria database"}, "ground_state": {"method": "r²SCAN+U+rVV10", "program": "our DFT code", "energy_above_hull_meV_per_atom": 88, "magnetic_order": "antiferromagnetic"}, "notes_on_the_results": {"notes": ["The remaining notes are on the crystal's structure and ground state.", "The crystal's relaxation moved far from the starting structure."]}, "run_times": {"this_property": ["Our DFT code, r²SCAN+U+rVV10 single point with Bader charges (40 atoms, 32 k-points, spin-polarised): 3.6 min on 16 vCPUs (Intel Xeon)."]}}